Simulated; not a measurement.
{"formula": "Ti3SIBr6", "space_group": "P3m1", "property": "refractive index and optical absorption", "method": {"name": "r²SCAN+U+rVV10 by independent particles, moved to HSE06's gap, without excitons, local fields, phonons or spin–orbit coupling", "program": "dft", "known_error": "We have no test on magnets, and in our tests on 54 other crystals with direct gaps over 1.2 eV, it missed the refractive index measured below the gap by 3% on average."}, "notes": ["In a magnet one shift for all transitions is crude, and those within an ion's own shell, which colour many such crystals, are missing. Its magnetic order, with its orbitals, has less symmetry than the given structure, and so adds to any difference between polarisations. Domains, or warmth, would average that part out. Local fields would lower the index and the absorption most for light polarised perpendicular to its layers. In our tests on four layered semiconductors, that index less the one within the layers was 0.2 to 0.6 too high, so a large birefringence may be half the real one, and a small one many times too small or of the wrong sign. If p, d or f levels of I form a band edge, spin–orbit coupling mixes them, which can brighten a weak or forbidden transition, though not one that parity forbids, and can shrink the spread between polarisations.", "HSE06 can hold up moments and open a false gap in a compound that is really a metal, as many with one d electron or a mixed valence are.", "The onsets share the error of HSE06's gap. In our tests on 44 magnetic insulators of 3d metals, HSE06 missed the measured gap, mostly an edge of absorption, by 0.7 eV on average, and was usually too wide.", "The remaining notes are on the crystal's structure and ground state.", "In our tests on five chlorides and bromides, the gap in r²SCAN with a U was up to 1.5 eV too narrow.", "r²SCAN+U+rVV10 can choose the wrong magnetic order, or give one to a crystal that really has none.", "A U can give moments to a compound with one d electron that really has none, as it does the metal SrVO₃, and VO₂, whose ions really pair."], "caution": "Some of these results are doubtful; see the notes after them.", "values": {"refractive_index_at_long_wavelengths": 2.22, "electronic_permittivity": 4.92, "refractive_index_at_589_nm": 2.46, "refractive_index_at_589_nm_by_polarisation": {"across c": 2.56, "along c": 2.23}, "birefringence_at_long_wavelengths": 0.151, "birefringence_at_589_nm": 0.342, "abbe_number": null, "onset_of_direct_absorption_at_1_per_μm_eV": 2.17, "onset_above_band_gap_eV": 0.26, "onset_of_direct_absorption_at_10_per_μm_eV": 3.55, "direct_absorption_at_589_nm_per_μm": 0, "efficiency_of_an_ideal_solar_cell_0.5_μm_thick_by_direct_absorption_percent": 15.8}, "structure": {"cell": {"a": 7.509, "c": 6.3}, "sites": [["Ti", "3d", 0.1571, 0.8429, 0], ["S", "1a", 0, 0, 0.2061], ["I", "1b", "1/3", "2/3", 0.7192], ["Br", "3d", 0.4966, 0.5034, 0.2202], ["Br", "3d", 0.8386, 0.1614, 0.7525]], "relaxed_in": "r²SCAN+U+rVV10 (U = 1.4 eV on Ti)", "starting_structure": "a calculated one, made by putting other elements into a structure from the Materials Project or the Crystallography Open Database and relaxing it with the learned potential PET-OMat"}, "ground_state": {"method": "r²SCAN+U+rVV10", "program": "dft", "energy_above_hull_meV_per_atom": 24, "magnetic_order": "ferromagnetic", "kind_of_order_is_decided_in_this_method": false}, "notes_on_the_results": {"notes": ["Every transition is moved up by 0.75 eV, which makes the least direct gap 2.14 eV, as in HSE06. The band gap in HSE06 is 1.91 eV, and without phonons nothing is absorbed between the two.", "The transition across r²SCAN+U+rVV10's least direct gap, at A, is forbidden or nearly so: its Kane energy 2|p|²/m is under 0.01 eV. The first transition at that point whose mean Kane energy is 1 eV or more lies 1.81 eV higher.", "Some polarisation reaches 1 per μm at 2.16 eV, and at 2.34 eV all of them do, a spread of 0.18 eV. By axis, it is first reached at 2.16 eV across c and 2.34 eV along c. In between, the strongest absorption falls back to 1.5 per μm, at 2.28 eV.", "Up to 9 eV, the mean ε₂, smoothed by 0.1 eV, has peaks of 1.2 at 2.4 eV, 5.0 at 4.4 eV and 5.0 at 5.5 eV.", "The mean index doesn't rise from 656 nm to 486, where it is 2.37 and 2.36, so it has no Abbe number.", "Sunlight (AM1.5G) offers 16.7 mA/cm² above the band gap of 1.91 eV, of which a film 500 nm thick on a mirror, with no reflection at its front, absorbs 10.7 by direct transitions. With only the radiative loss of a perfect absorber with that gap, a film's efficiency would be 15.8%.", "The order of its spins splits polarisations that the given structure makes alike, so the spread of the onsets is unsure, and the birefringence may owe something to that order.", "The remaining notes are on the crystal's structure and ground state.", "The magnetic order is undecided, since an order that lay near or below parallel spins in rougher runs has no final run on this structure.", "Relaxing the crystal in its magnetic order failed or led to another order, so its structure is not its own minimum.", "A distortion to a lower symmetry shifts atoms by up to 0.01 Å, which is averaged out in the structure that is given."]}, "run_times": {"this_property": ["HSE06 single point with band energies (11 atoms, 36 k-points, bands at 6 k-points, spin-polarised): 3.9 min on 16 vCPUs (Intel Xeon).", "r²SCAN+U+rVV10 single point with independent-particle optics (11 atoms, 150 k-points, 122 bands, k·p interpolation between the k-points, spin-polarised): 55 s on 16 vCPUs (AMD EPYC).", "r²SCAN+U+rVV10 single point with independent-particle optics (11 atoms, 150 k-points, 1 k-point for the optics, 33 empty bands, spin-polarised): 62 s on 16 vCPUs (AMD EPYC).", "Together these used 94 vCPU-minutes."]}}